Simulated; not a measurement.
{"subject": "Segregation of As in place of Si, at charge +1, to the Σ7 (321)[-111] symmetric tilt boundary of Si (diamond)", "series": ["Guests in place of Si at the Σ7 (321)[-111] symmetric tilt boundary of Si (diamond), in which the guest or its charge changes", "As in place of Si, at charge +1, at the grain boundaries of Si (diamond), in which the boundary changes"], "method": "Plane-wave PAW r²SCAN, at a cutoff of 390 eV, with no spin–orbit coupling, zero-point energy or entropy. The periodic cell has 252 sites and one guest for every 1.66 nm² of the boundary, 12.2 Å from its images. Its size is fixed, and its second boundary is 15.3 Å away. The learned potential PET-MAD proposed forms at the boundary from 100 starts, and another from 220 more. r²SCAN relaxed 22 of those forms, mostly the likeliest to be lowest, and then 9 distortions of its lowest. The perfect crystal, in a cell of 216 sites, was searched likewise. Throughout, the perfect crystal included, the guest replaces one Si atom. It may prefer another sort of site, which isn't compared here. A guest beside a vacancy wasn't tried, and a large one may lie lower there. Relaxations ran to 0.015 eV/Å, looser than the program's default, on 3 k-points with a Gaussian smearing of 0.01 eV. Each energy is a single point, with a search for lower electronic states, extrapolated to no smearing. The other cells' meshes are about as dense. The other methods are such single points on r²SCAN's lowest structures, scaled to their own volume of Si: HSE06 (300 eV, lengths × 0.999), DD-PBE0 (300 eV, lengths × 1.0024) and PBEsol (300 eV, lengths × 0.9978). DD-PBE0 is the dielectric-dependent hybrid, with 8.5% of exact exchange, from r²SCAN's ε∞ of the crystal. The hybrids' search is the program's lighter one, without its test of stability. The cell's charge is fixed, on a uniform background. No energy or level is corrected for its images, whose effect only partly cancels between sites, and the boundary has no space charge of its own. Levels are one-electron energies, averaged over the k-points and counted from the perfect crystal's valence edge in the same method. Up to four near the gap are listed, if they lie in it or have a fifth of their weight near the guest. Neighbours are an element's atoms up to 1.25 times as far as its nearest. A Bader charge is left out where the program warned that the basins are ill-defined. A segregation energy is a form's energy less that of the guest's lowest form in the perfect crystal, so a negative one means that the boundary binds it. For that, the perfect crystal's form was copied to places in the middle of a grain of the same cell and relaxed there, and their mean is the zero. The other methods take one copy, and are corrected by how far that lies from the mean in r²SCAN. Whether the guest would dissolve or precipitate isn't tested.", "known_errors": "In our tests on 11 cases in semiconductors, twice the area moved the lowest segregation energy by 0.02 eV on average (5% of the mean size, and at most 0.15 eV). Harder searches on other potentials found a form over 0.05 eV lower, in the bulk or at the boundary, in none of 20 random cases.", "lab_check": "Too few measurements could be compared to pass or fail our segregation energies in semiconductors. The mean error of r²SCAN was 0.62 eV for 3 enthalpies in polycrystalline Si (52% of their size, with all of ours too weakly bound). The median of three of our higher-energy boundaries stood for a polycrystal.", "clean_boundary": {"method": "r²SCAN", "crystal": "diamond", "sigma": 7, "disorientation_deg": 38.21, "energy_J_m2": 0.729, "excess_volume_A": 0.06, "work_of_separation_J_m2": 2.62, "roomiest_hole_radius_A": 2.76, "roomiest_hole_radius_in_the_bulk_A": 2.36, "repeat_in_coincidence_cells": 1, "found_by": "A search of 673 trials on interatomic potentials, ranked by the learned PET-MAD, varied the grains' slide, the boundary's number of atoms and its repeat, at the crystal's composition. r²SCAN relaxed the lowest candidates, and this is the lowest of those that ended soundly, or the simplest that ties with it."}, "gap_of_the_perfect_crystal_eV": {"r²SCAN": 0.77, "HSE06": 1.13, "DD-PBE0": 0.99, "PBEsol": 0.47}, "in_the_perfect_crystal": [{"form": "in place of Si", "r²SCAN": {"site_without_the_guest": {"neighbours": "4 Si at a mean 2.36 Å", "Voronoi_volume_A3": 20.2}, "guest_to_neighbours_A": {"Si": [2.42, 2.42, 2.42, 2.42]}, "guest_Voronoi_volume_A3": 21.5, "largest_move_of_the_host_A": 0.07, "guest_Bader_charge_e": -1.21, "levels": []}}], "in_a_grains_middle": [{"form": "in place of Si", "r²SCAN": {"site_without_the_guest": {"neighbours": "4 Si at a mean 2.35 Å", "Voronoi_volume_A3": 20.2}, "guest_to_neighbours_A": {"Si": [2.41, 2.42, 2.42, 2.43]}, "guest_Voronoi_volume_A3": 21.5, "largest_move_of_the_host_A": 0.07, "guest_Bader_charge_e": -1.21, "levels": [], "copies_from_their_mean_eV": [-0.02, -0.01, 0.0, 0.0, 0.01, 0.02]}, "HSE06": {"levels": []}}], "at_the_boundary": [{"form": "in place of Si, 1.1 Å from the plane", "such_places_per_nm2": 1.8, "r²SCAN": {"site_without_the_guest": {"neighbours": "4 Si at a mean 2.33 Å", "Voronoi_volume_A3": 19.6}, "guest_to_neighbours_A": {"Si": [2.35, 2.37, 2.38, 2.46]}, "guest_Voronoi_volume_A3": 20.7, "largest_move_of_the_host_A": 0.08, "levels": [{"eV": 0.9, "filling": 0.0, "share_on_the_guest": 0.05, "share_within_3.2_A": 0.2}], "segregation_energy_eV": -0.31}, "HSE06": {"levels": []}}, {"form": "in place of Si, 1.1 Å from the plane", "such_places_per_nm2": 1.8, "r²SCAN": {"site_without_the_guest": {"neighbours": "4 Si at a mean 2.31 Å", "Voronoi_volume_A3": 19.7}, "guest_to_neighbours_A": {"Si": [2.36, 2.36, 2.38, 2.39]}, "guest_Voronoi_volume_A3": 20.8, "largest_move_of_the_host_A": 0.08, "levels": [], "segregation_energy_eV": -0.3}}, {"form": "in place of Si, 1.0 Å from the plane", "such_places_per_nm2": 1.8, "r²SCAN": {"site_without_the_guest": {"neighbours": "4 Si at a mean 2.31 Å", "Voronoi_volume_A3": 20.0}, "guest_to_neighbours_A": {"Si": [2.36, 2.37, 2.38, 2.4]}, "guest_Voronoi_volume_A3": 21.3, "largest_move_of_the_host_A": 0.08, "levels": [], "segregation_energy_eV": -0.16}}, {"form": "in place of Si, 0.9 Å from the plane", "such_places_per_nm2": 1.8, "r²SCAN": {"site_without_the_guest": {"neighbours": "4 Si at a mean 2.36 Å", "Voronoi_volume_A3": 20.5}, "guest_to_neighbours_A": {"Si": [2.37, 2.38, 2.46, 2.48]}, "guest_Voronoi_volume_A3": 21.8, "largest_move_of_the_host_A": 0.08, "levels": [{"eV": 0.87, "filling": 0.0, "share_on_the_guest": 0.05, "share_within_3.2_A": 0.21}], "segregation_energy_eV": -0.15}}, {"form": "in place of Si, 1.6 Å from the plane", "such_places_per_nm2": 1.8, "r²SCAN": {"site_without_the_guest": {"neighbours": "4 Si at a mean 2.32 Å", "Voronoi_volume_A3": 19.3}, "guest_to_neighbours_A": {"Si": [2.37, 2.37, 2.38, 2.4]}, "guest_Voronoi_volume_A3": 20.4, "largest_move_of_the_host_A": 0.07, "guest_Bader_charge_e": -1.33, "levels": [], "segregation_energy_eV": -0.14}}, {"form": "in place of Si, 0.2 Å from the plane", "such_places_per_nm2": 1.8, "r²SCAN": {"site_without_the_guest": {"neighbours": "4 Si at a mean 2.33 Å", "Voronoi_volume_A3": 19.7}, "guest_to_neighbours_A": {"Si": [2.38, 2.38, 2.39, 2.4]}, "guest_Voronoi_volume_A3": 20.9, "largest_move_of_the_host_A": 0.07, "levels": [], "segregation_energy_eV": -0.13}}, {"form": "in place of Si, 1.7 Å from the plane (the tightest site)", "such_places_per_nm2": 1.8, "r²SCAN": {"site_without_the_guest": {"neighbours": "4 Si at a mean 2.33 Å", "Voronoi_volume_A3": 19.0}, "guest_to_neighbours_A": {"Si": [2.36, 2.37, 2.39, 2.45]}, "guest_Voronoi_volume_A3": 20.1, "largest_move_of_the_host_A": 0.07, "levels": [], "segregation_energy_eV": -0.13}}, {"form": "in place of Si, 1.2 Å from the plane (the roomiest site)", "such_places_per_nm2": 1.8, "r²SCAN": {"site_without_the_guest": {"neighbours": "4 Si at a mean 2.42 Å", "Voronoi_volume_A3": 22.9}, "guest_to_neighbours_A": {"Si": [2.42, 2.44, 2.5, 2.7]}, "guest_Voronoi_volume_A3": 24.7, "largest_move_of_the_host_A": 0.16, "levels": [{"eV": 0.54, "filling": 0.0, "share_on_the_guest": 0.11, "share_within_3.2_A": 0.44}], "segregation_energy_eV": 0.03}}], "lowest_form": {"segregation_energy_eV": {"r²SCAN": -0.31, "HSE06": -0.31, "DD-PBE0": -0.29, "PBEsol": -0.28}, "agreement": "The methods agree on the sign. In r²SCAN, HSE06, DD-PBE0 and PBEsol the boundary binds the guest. They span 0.03 eV, or 10% of the largest."}, "structure": {"about": "The lowest form at the boundary, relaxed in r²SCAN, in Å, from the guest outwards. The boundary is normal to z.", "cell": [[12.573, -5.88, 0.0], [3.143, 11.761, 0.0], [0.0, 0.0, 30.667]], "atoms": "As 0.00 0.00 0.00; Si -0.06 0.48 2.30; Si 0.96 -2.12 -0.48; Si 0.87 1.92 -1.12; Si -2.33 -0.73 0.32; Si -2.38 0.69 2.14; Si 0.77 -1.61 2.88; Si -0.02 -3.18 1.35; Si 0.03 1.39 -3.27; Si 0.01 -2.48 -2.58; Si -3.17 -0.41 -1.82; Si 3.24 -1.96 -0.09; Si 3.22 1.79 -0.98; Si 0.07 3.92 -0.09; Si -2.33 -3.04 1.01; Si 0.81 -0.75 -3.96; Si 0.83 2.31 3.37; Si -2.33 1.30 -3.23; Si 3.10 -1.61 2.42; Si -2.36 -2.50 -2.56; Si 3.93 -0.34 -1.69; Si -3.16 2.72 1.33; Si -2.20 3.81 -0.48; Si -0.06 4.27 2.41; Si 3.98 2.86 1.02; Si 3.17 2.30 3.22; Si 3.15 -0.75 -3.91; Si -3.11 -4.10 -0.99; Si -3.13 3.40 -2.58; Si -3.27 0.10 4.18; Si -0.03 -2.02 5.00; Si 3.85 0.13 3.92; Si 0.82 -4.59 -3.23; Si 0.80 3.06 -4.72; Si 0.79 -5.21 2.13; Si -2.40 4.29 2.87; Si -2.38 -1.99 4.80; Si -3.13 -3.57 3.23; Si 3.96 -4.02 -1.08; Si -5.50 -0.34 -1.67; Si 3.94 3.40 -2.56; Si -0.04 1.81 5.54; Si 0.79 5.54 -1.68; Si 0.02 -1.18 -6.14; Si -5.47 2.85 1.01; Si -3.12 0.87 -5.41; Si 3.98 -3.57 3.39; Si -2.40 1.76 5.63; Si -3.13 -2.89 -4.73; Si 0.75 -0.27 6.34; Si 3.18 -4.48 -3.26; Si 3.16 2.99 -4.73; Si 0.00 5.13 -3.91; Si -6.20 -1.97 -0.10; Si 6.26 -0.41 -1.81; Si -0.03 -6.29 -1.81; Si -6.25 1.79 -0.98; Si 3.11 -5.37 2.27; Si -3.14 5.87 0.03; Si 0.88 -6.60 0.30; Si 3.15 -5.89 0.02; Si -2.33 -1.22 -6.17; Si 3.94 -2.82 -4.72; Si 3.95 0.89 -5.44; Si -5.59 0.13 3.92; Si -5.47 -4.03 -1.08; Si -2.35 5.14 -3.96; Si 3.09 -0.29 6.18; Si -5.50 3.39 -2.56; Si 6.28 2.71 1.34; Si -6.35 -1.61 2.41; Si 0.74 -4.12 5.62; Si -3.17 3.87 4.99; Si -0.12 -5.77 4.17; Si 0.70 6.01 3.92; Si 3.91 3.90 4.80; Si -5.46 -3.57 3.39; Si 0.02 -5.01 -5.40; Si 0.01 2.63 -6.89; Si -6.27 2.31 3.22; Si 7.07 0.68 2.14; Si -6.28 -0.75 -3.90; Si 6.17 0.11 4.17; Si -5.41 5.16 0.30; Si -3.18 6.39 2.27; Si 3.11 -4.06 5.55; Si 6.31 3.39 -2.57; Si 0.80 0.52 -7.56; Si 0.80 -3.30 -6.83; Si -2.34 2.58 -6.83; Si -2.34 -4.99 -5.43; Si -5.49 -2.82 -4.71; Si -5.48 0.89 -5.43; Si 0.74 3.50 6.97; Si 7.11 1.29 -3.23; Si -3.19 -2.42 6.97; Si 3.16 -3.25 -6.89; Si -5.52 3.90 4.80; Si 3.16 0.50 -7.65; Si -0.05 5.59 6.18; Si 3.88 -2.37 6.99; Si -3.12 4.70 -6.14; Si 6.31 0.87 -5.41; Si 3.10 3.46 6.97; Si -6.27 2.99 -4.73; Si -3.19 1.34 7.79; Si -0.04 -0.71 8.51; Si -3.11 7.27 -3.26; Si 3.94 -6.63 -3.95; Si 3.96 4.67 -6.17; Si 3.89 1.37 7.70; Si -2.39 5.61 6.34; Si -2.40 -0.76 8.46; Si -6.34 -0.29 6.18; Si 3.89 -7.47 2.87; Si 4.09 -7.95 -0.47; Si -0.04 -4.53 7.78; Si -3.12 -1.64 -8.36; Si 7.03 1.76 5.63; Si -5.55 -2.37 6.99; Si -2.40 -4.51 7.70; Si 3.95 -1.60 -8.37; Si 0.81 4.29 -8.37; Si -5.48 4.66 -6.17; Si -5.55 1.37 7.70; Si 3.89 -6.15 6.34; Si 0.74 -2.83 9.21; Si 6.24 -2.42 6.97; Si -0.05 3.08 9.16; Si 0.02 0.11 -9.72; Si 0.01 -3.74 -9.01; Si -3.13 2.14 -9.01; Si 3.11 -7.90 4.99; Si -6.27 -3.25 -6.89; Si 3.17 -7.06 -6.13; Si 3.17 4.24 -8.35; Si -6.27 0.50 -7.65; Si 0.02 6.38 -7.65; Si -2.40 3.05 9.20; Si -3.18 7.70 5.55; Si 0.74 1.00 9.93; Si -2.35 0.05 -9.79; Si 6.24 1.35 7.78; Si 3.95 -5.36 -7.56; Si 3.10 -2.80 9.17; Si -5.48 -1.60 -8.37; Si -2.33 -3.72 -9.16; Si 7.09 2.58 -6.83; Si -2.34 6.40 -7.56; Si 3.96 2.16 -9.16; Si 3.10 0.98 9.91; Si -3.18 5.17 8.51; Si 0.79 -2.00 -10.35; Si 6.31 -1.64 -8.36; Si 0.75 -6.64 8.45; Si -5.47 2.16 -9.16; Si -3.18 -1.19 10.63; Si 3.14 -2.03 -10.54; Si 6.30 2.14 -9.00; Si 3.10 -6.59 8.51; Si 0.00 3.85 -10.54; Si -2.35 3.88 -10.35; Si -5.54 5.12 8.46; Si 0.88 1.76 -11.17; Si 3.89 -1.12 10.61; Si 0.79 -5.83 -9.79; Si -6.33 -2.80 9.17; Si -3.19 -4.91 9.91; Si 0.75 4.76 10.61; Si 3.88 -4.89 9.94; Si 3.16 -5.77 -9.72; Si -6.33 0.97 9.91; Si -3.12 5.99 -9.72; Si -0.04 -3.27 11.39; Si 7.03 3.05 9.21; Si 3.20 1.74 -11.42; Si 3.10 4.69 10.62; Si -5.54 -1.12 10.61; Si 7.08 0.05 -9.79; Si -3.18 2.61 11.39; Si -0.06 0.58 12.11; Si -2.39 -3.26 11.43; Si -2.40 6.88 9.94; Si -2.42 0.47 12.08; Si 3.90 2.62 11.43; Si -3.21 -0.45 -11.95; Si 6.25 -1.19 10.63; Si -6.29 -2.03 -10.54; Si -3.08 -4.14 -11.43; Si 4.02 -4.12 -11.17; Si 0.01 -2.42 -12.47; Si 3.89 -0.44 -12.12; Si 0.74 -1.53 12.76; Si -5.53 2.62 11.43; Si -6.22 1.74 -11.43; Si 3.11 -1.52 12.78; Si 6.25 2.61 11.39; Si -0.03 1.19 -13.20; Si 0.73 -5.41 12.08; Si 0.74 5.44 -12.12; Si -3.13 3.46 -12.47; Si -5.54 -0.44 -12.12; Si -2.35 1.36 -13.07; Si -2.32 -2.40 -12.93; Si 6.22 -0.45 -11.95; Si -0.03 4.35 12.78; Si -0.07 -6.33 -11.95; Si 3.08 -5.31 12.11; Si 3.93 -7.88 -10.35; Si -2.40 4.35 12.76; Si -2.26 7.64 -11.17; Si 0.79 2.28 13.52; Si 0.80 -4.52 -13.07; Si 3.96 3.48 -12.92; Si 7.01 0.47 12.08; Si 0.77 -0.84 -14.00; Si -3.20 6.46 12.11; Si 3.12 2.20 13.66; Si -6.32 -1.52 12.78; Si 3.12 -4.69 -13.20; Si 6.30 3.46 -12.47; Si -5.47 3.48 -12.92; Si -3.17 -3.68 13.66; Si 3.93 -3.60 13.53; Si -3.21 0.01 14.26; Si 3.08 -0.98 -14.32; Si 3.86 0.08 14.35; Si 7.08 1.36 -13.07; Si -0.19 -1.94 14.86; Si -5.49 -3.60 13.53; Si -2.37 5.04 -14.00; Si -0.06 4.89 -14.32; Si -6.31 2.20 13.66; Si -0.11 2.59 -15.03; Si 3.89 -7.41 12.76; Si -3.17 7.07 -13.20; Si -5.57 0.08 14.35; Si -0.07 -5.87 14.26; Si 0.72 5.96 14.35; Si 6.22 0.01 14.26; Si -2.47 -2.04 15.23; Si -2.38 1.88 -15.31; Si 3.03 -3.29 -15.03; Si -6.35 -0.99 -14.32; Si -3.33 3.93 14.86; Si 0.76 -4.00 -15.31; Si 3.92 -6.72 -14.00; Si 3.82 3.84 15.23; Si -6.40 -3.29 -15.03; Si -5.61 3.84 15.23; Si 7.05 1.88 -15.31; Si 2.96 -7.83 14.86"}, "run_times": ["relaxations with the learned potential PET-MAD, which propose the guest's sites, 2 runs (216 to 252 atoms): 64 to 239 s each on 16 vCPUs (AMD EPYC).", "r²SCAN relaxation, 44 runs (216 to 252 atoms): 84 to 410 s each on 8 vCPUs (AMD EPYC).", "drawing starts for a learned potential, 2 runs (216 to 252 atoms): 3 to 13 s each on 4 vCPUs (AMD EPYC, Intel Xeon).", "relaxations with a learned potential, and not DFT, 2 runs (216 to 252 atoms): 2 to 18 s each on one shared H100.", "r²SCAN single point, with a search for lower electronic states, in the DFT code, 8 runs (216 to 252 atoms): 13 to 22 s each on one H200.", "r²SCAN single point, with a search for lower electronic states, in the DFT code, 7 runs (252 atoms): 198 to 328 s each on 16 vCPUs (AMD EPYC).", "r²SCAN band edges of the perfect crystal (2 atoms): 3 s on 16 vCPUs (AMD EPYC).", "HSE06 stresses of the perfect crystal, for its lattice, in the DFT code (2 atoms): 7 s on 16 vCPUs (AMD EPYC).", "HSE06 single point, with a search for lower electronic states, in the DFT code, 3 runs (252 atoms): 29 to 32 s each on one H200.", "HSE06 band edges of the perfect crystal (2 atoms): 5 s on 16 vCPUs (AMD EPYC).", "r²SCAN electronic permittivity of the perfect crystal (2 atoms): 3 s on 16 vCPUs (AMD EPYC).", "DD-PBE0 stresses of the perfect crystal, for its lattice, in the DFT code (2 atoms): 12 s on 16 vCPUs (AMD EPYC).", "DD-PBE0 single point, with a search for lower electronic states, in the DFT code, 2 runs (252 atoms): 31 to 35 s each on one H200.", "DD-PBE0 single point, with a search for lower electronic states, in the DFT code (252 atoms): 33 s on one H100.", "DD-PBE0 band edges of the perfect crystal (2 atoms): 5 s on 16 vCPUs (AMD EPYC).", "PBEsol stresses of the perfect crystal, for its lattice, in the DFT code (2 atoms): 3 s on 16 vCPUs (AMD EPYC).", "PBEsol single point, with a search for lower electronic states, in the DFT code, in which at least one calculation stopped for want of memory, 2 runs: 269 to 288 s each on 8 vCPUs (AMD EPYC).", "PBEsol single point, with a search for lower electronic states, in the DFT code (252 atoms): 13 s on one H100.", "PBEsol single point, with a search for lower electronic states, in the DFT code (252 atoms): 215 s on 8 vCPUs (AMD EPYC).", "PBEsol band edges of the perfect crystal (2 atoms): 3 s on 16 vCPUs (AMD EPYC).", "r²SCAN single point, with a search for lower electronic states, in the DFT code, 2 runs (252 atoms): 16 to 19 s each on one H100.", "PBEsol single point, with a search for lower electronic states, in the DFT code (252 atoms): 14 s on one H200."]}